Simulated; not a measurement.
{"formula": "Ca2RuCu3Ga4", "space_group": "P-4m2", "property": "optical response and colour of a metal", "method": {"name": "r²SCAN", "program": "dft", "known_error": "In our tests on 21 metals, its reflectance near 633 nm missed the measured one by 4 percentage points in the median, but by 19 to 28 in copper, TiN and AuAl₂, and in an earlier test by 38 in VN."}, "notes": ["The spectrum is that of independent particles, without local fields or spin–orbit coupling. The free electrons' damping isn't calculated, but taken as 0.1 eV. The transitions between bands are smeared by 0.1 eV, and their lifetimes, which would smooth peaks and dips, are left out.", "A reflectance is a flat surface's at normal incidence, and the colour is that of its mirror reflection in daylight. They and ε are means over polarisations. The film is free-standing and has that mean ε, and the sunlight is AM1.5G. The sphere is far smaller than the wavelength, and a value for a range is a mean over photon energy.", "r²SCAN puts the filled d bands of Cu too high, so any transitions from them begin too low, in a true metal by some tenths of an eV.", "The lowest plasmon is taken as the first energy at which ε₁ rises through zero with an ε₂ under 2, or under 5 if that zero is sharp. The strongest peak of energy loss can lie far higher. Over 8 eV ε₁ often grazes zero, so the plasmon can be many eV wide, and another zero could have counted. Its energy hasn't been tested against measurement."], "structure": {"cell": {"a": 4.047, "c": 10.604}, "sites": [["Ca", "2g", 0, 0.5, 0.2529], ["Ru", "1a", 0, 0, 0], ["Cu", "1b", 0.5, 0.5, 0], ["Cu", "2g", 0, 0.5, 0.6359], ["Ga", "1c", 0.5, 0.5, 0.5], ["Ga", "1d", 0, 0, 0.5], ["Ga", "2g", 0, 0.5, 0.8684]], "relaxed_in": "r²SCAN", "starting_structure": "a calculated one from the Alexandria database"}, "values": {"unscreened_plasma_energy_of_free_electrons_eV": 4.64, "least_unscreened_plasma_energy_over_polarisations_eV": 3.09, "polarisation_of_plasmon_and_onset": "across c", "lowest_plasmon_eV": 13.9, "interband_onset_eV": null, "reflectance_percent": {"450 nm": 59, "550 nm": 65, "633 nm": 69, "650 nm": 68}, "permittivity_at_633_nm": {"ε1": -13, "ε2": 19}, "interband_ε2": {"0.5 eV": 51, "0.75 eV": 47, "1 eV": 54, "1.25 eV": 34, "1.5 eV": 26, "2 eV": 18, "3 eV": 8.2, "5 eV": 6.6}, "plasmonic_quality_−ε1/ε2_at_633_nm": 0.66, "colour_CIELAB": {"L*": 85, "a*": 1, "b*": 5, "C*": 6}, "sunlight_absorbed_by_an_opaque_piece_percent": 33, "daylight_through_a_10_nm_film_percent": 27, "width_of_hyperbolic_range_eV": 0.0, "absorption_of_a_small_sphere_in_water_um2_per_um3": {"400 to 700 nm": 20, "700 to 1350 nm": 4.1}, "mean_interband_ε2_from_800_to_2500_nm": 42}, "ground_state": {"method": "r²SCAN", "program": "dft", "energy_above_hull_meV_per_atom": 23, "magnetic_order": "none"}, "notes_on_the_results": {"notes": ["The free electrons' plasma energy is 4.64 eV (5.2 across c and 3.1 along c). The plasmon is given for light polarised across c, where the crystal conducts best. With the transitions between bands, the lowest plasmon lies at 13.90 eV, where that polarisation's ε₁ rises through zero and ε₂, with the free electrons' part, is 0.65.", "Up to 8 eV, the mean ε₂ of the transitions between bands has local peaks of 57 at 0.9 eV and 8.0 at 4.5 eV. For light polarised across c, the ε₂ of the transitions between bands is already over 1 at 0.3 eV, the lowest energy that is looked at, so no onset is given. A clear window, in which it stays under 1 just above the plasmon, is looked for only where the plasmon lies under 5 eV.", "At 633 nm, by axis, ε is −16 + 18i across c and −5.5 + 22i along c. Depending on the polarisation, it reflects 73% across c and 60% along c, a contrast of 13 points.", "Between 0.5 and 5 eV, a small sphere of it in water absorbs with its most prominent peak at 3.60 eV, where its cross-section for each volume is 70 μm² per μm³ and ε is −3.3 + 4.9i for the polarisation that absorbs most. The sphere's plasmon needs ε₁ near −3.5 and a small ε₂.", "From 3.63 eV to 4.53 eV, ε₁ is negative for one polarisation and positive for another, and that is the widest of several such stretches. But to count as hyperbolic it has to be larger in size than ε₂ in both, and no such range is 0.05 eV wide. Within that stretch it comes nearest at 3.90 eV, where ε is −1.5 + 4.8i across c and 1.9 + 6.2i along c."]}, "run_times": {"this_property": ["r²SCAN single point with independent-particle optics (10 atoms, 324 k-points, 162-point k-mesh for the optics, 142 bands, k·p interpolation between the k-points): 96 s on 4 vCPUs (AMD EPYC)."]}}